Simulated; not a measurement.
{"formula": "V2Pd2C", "space_group": "R-3m", "property": "relaxed structure and formation energy", "method": {"name": "r²SCAN", "program": "dft", "known_error": "On magnetic metals in our tests, it missed measured formation enthalpies by 0.08 eV per atom and volumes by 2% on average. Its competing phases and elements may have used any of our builds. Put on one zero, their energies agreed within 0.13 meV per atom in nine of ten, but about one magnetic run in fifty ended in another state."}, "notes": ["A learned potential took the relaxation's first steps, and DFT finished it. No distortion of lower symmetry was looked for, except any that an order of spins or orbitals brings, so the crystal may be unstable against one.", "The hull is built from a list of measured and predicted phases of these elements, in the same method. Most of those were relaxed by a learned potential and then loosely by DFT, which in a few left the potential's cell as it was.", "In our tests the cohesive energies of 22 transition metals missed by 0.4 eV per atom on average, and a compound carries its elements' errors in proportion.", "The states at the Fermi level are averaged over about 0.1 eV.", "Our list of phases has no other structure of this formula, so none was compared."], "caution": "Some of these results are doubtful; see the notes after them.", "values": {"formation_energy_eV_per_atom": -0.423, "energy_above_hull_meV_per_atom": 33, "cohesive_energy_eV_per_atom": 5.45, "band_gap_eV": 0.0, "states_at_fermi_level_per_eV_per_atom": 1.02, "unenhanced_sommerfeld_coefficient_mJ_per_K2_per_mol_of_atoms": 2.39, "density_g_per_cm3": 8.78, "volume_Å3_per_atom": 12.36, "magnetic_order": "ferromagnetic", "kind_of_order_is_decided_in_this_method": false, "net_moment_μB_per_formula_unit": 0.35, "dimensions_of_bonding": 3, "is_polar": false, "nearest_neighbours_Å": {"V–C": 2.0, "V–Pd": 2.66}, "neighbours": {"V": "3 C at 2.00 Å, 3 Pd at 2.66 Å and 9 V (3 at 2.79 and 6 at 2.86 Å)", "Pd": "3 V at 2.66 Å and 9 Pd (3 at 2.84 and 6 at 2.86 Å)", "C": "6 V at 2.00 Å [CV₆ octahedron]"}, "lowest_mixture_of_other_formulas": [{"formula": "V6C5", "space_group": "P3_112", "share_of_atoms": 0.44, "formation_energy_eV_per_atom": -0.662, "structure_is_from": "the Materials Project"}, {"formula": "VPd3", "space_group": "I4/mmm", "share_of_atoms": 0.32, "formation_energy_eV_per_atom": -0.278, "structure_is_from": "the Materials Project"}, {"formula": "VPd2", "space_group": "Immm", "share_of_atoms": 0.24, "formation_energy_eV_per_atom": -0.314, "structure_is_from": "the Materials Project"}], "energy_above_that_mixture_meV_per_atom": 33}, "structure": {"cell": {"a": 2.855, "c": 26.259}, "sites": [["V", "6c", 0, 0, 0.3763], ["Pd", "6c", 0, 0, 0.1226], ["C", "3a", 0, 0, 0]], "relaxed_in": "r²SCAN", "before_relaxation": {"source": "a calculated one, made by putting other elements into a structure from the Materials Project or the Crystallography Open Database and relaxing it with the learned potential PET-OMat", "space_group": "R-3m", "cell": {"a": 2.864, "c": 26.616}, "sites": [["V", "6c", 0, 0, 0.376], ["Pd", "6c", 0, 0, 0.1225], ["C", "3a", 0, 0, 0]]}}, "notes_on_the_results": {"notes": ["Through its 3 C, V shares edges with 3 V, and corners with 9 V (V–C–V 91 to 180°). That count leaves out Pd.", "The formation energy is relative to bcc V, fcc Pd (ferromagnetic in r²SCAN, unlike the real metal; the moments lower that metal by about 10 meV per Pd atom) and graphite.", "The magnetic order is undecided, since the lowest states are too close to rank with confidence. DFT often gives a metal weak moments that the real one lacks, so this one's may not be real."]}, "run_times": {"relaxation_and_ground_state": ["r²SCAN single point, 11 runs: from 7 s (5 atoms, 128 k-points, spin-polarised) to 28 s (5 atoms, 1,568 k-points, spin-polarised) on 4 vCPUs (AMD EPYC), summing to 2.3 min.", "r²SCAN single point (10 atoms, 392 k-points, spin-polarised, light settings): 14 s on 16 vCPUs (AMD EPYC).", "r²SCAN relaxation, 4 runs (5 atoms): from 11 s (1,568 k-points, 4 steps) to 17 s (675 k-points, spin-polarised, 7 steps) on 16 vCPUs (AMD EPYC), summing to 58 s.", "r²SCAN single point with band energies (5 atoms, 1,568 k-points, bands at 338 k-points, spin-polarised): 19 s on 16 vCPUs (AMD EPYC).", "Together these used 33 vCPU-minutes."]}}